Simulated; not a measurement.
{"formula": "NbRu", "space_group": "P4/mmm", "property": "plasma frequency and Fermi velocity", "method": {"name": "r²SCAN", "program": "The DFT code and BoltzTraP2 26.3.1", "known_error": "In our tests on 28 metals, its plasma frequencies missed the measured ones by 13% in the median and were mostly too high, most of all in the magnets Fe and FeSn, at 1.7 and 2.6 times the measured."}, "notes": ["BoltzTraP2 interpolated the bands from 540 irreducible k-points. The sums over the Fermi surface are at 300 K, without spin–orbit coupling. The plasma frequency is Drude's, unscreened. All electrons are taken to have one mean free path λ, which isn't calculated. Correlations that make electrons heavier are left out.", "The remaining notes are on the crystal's structure and ground state.", "A real form can lie above another if it is made at high pressure or temperature. DFT can also misrank two forms, as r²SCAN puts rutile above anatase, and hcp Co above bcc."], "caution": "The crystal's structure or ground state is in some doubt; see the notes after the results.", "structure": {"cell": {"a": 3.051, "c": 3.39}, "sites": [["Nb", "1a", 0, 0, 0], ["Ru", "1d", 0.5, 0.5, 0.5]], "relaxed_in": "r²SCAN", "starting_structure": "a calculated one from the Materials Project"}, "values": {"plasma_frequency_eV": 7.16, "rms_fermi_velocity_1e5_m_per_s": 5.29, "resistivity_times_mean_free_path_1e-16_ohm_m2": 5.4, "lowest_plasma_frequency_eV": 7.15, "highest_plasma_frequency_eV": 7.16, "resistivity_times_mean_free_path_along_best_axis_1e-16_ohm_m2": 4.67, "resistivity_times_mean_free_path_along_worst_axis_1e-16_ohm_m2": 5.85}, "ground_state": {"method": "r²SCAN", "program": "dft", "energy_above_hull_meV_per_atom": 80, "magnetic_order": "none"}, "notes_on_the_results": {"notes": ["The plasma frequency is 7.15 eV in the ab plane and 7.16 along c, with a root mean square of 7.16.", "The resistivity times λ is 5.85 × 10⁻¹⁶ Ω m² in the ab plane and 4.67 along c, with a harmonic mean of 5.40.", "The remaining notes are on the crystal's structure and ground state.", "The crystal lies 80 meV per atom above another structure of this formula, one built by analogy with a form of Nb₅VRu₆, in space group Immm."]}, "run_times": {"this_property": ["r²SCAN single point with band energies, 3 runs (2 atoms, 1,296 k-points): from 2 s (bands at 210 k-points) to 6 s (bands at 320 k-points) on 4 vCPUs, summing to 14 s.", "BoltzTraP2, band interpolation and Boltzmann transport, 2 runs (2 atoms, 5 bands): 10 s (210 irreducible k-points) and 11 s (540 irreducible k-points) on 4 vCPUs (Intel Xeon).", "Together these used 2.3 vCPU-minutes."]}}